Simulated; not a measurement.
{"material": "amorphous Ge₂₅Te₄₀Se₃₅", "nominal_atomic_percent": {"Ge": 25.0, "Se": 35.0, "Te": 40.0}, "how_its_cells_were_made": "A learned potential (a NEP) cooled 6 melts of about 100 atoms (starting temperature 1200 K) at 0.7 K/ps, under 0.3 GPa, and another, PET-MAD, annealed them. VASP, in r²SCAN+rVV10 without spin, then relaxed each glass's atoms and volume at 0 K. The melts were cooled under a load, which was chosen to bring six trial glasses near their measured densities. So fast a quench leaves more disorder than a real glass has, and the composition may really crystallise or unmix.", "cell": "Number 2 of 6. One cell's values scatter about the glass's.", "atoms_in_the_cell": {"Ge": 25, "Se": 35, "Te": 40}, "structure": {"method": "A learned potential's quench, last relaxed in r²SCAN+rVV10 by our DFT code.", "cubic_cell_side_angstrom": 14.798, "positions_angstrom": {"Ge": [[6.16, 6.44, 12.05], [7.31, 12.35, 1.58], [1.92, 10.92, 10.29], [0.64, 2.79, 9.91], [13.98, 8.83, 5.16], [3.09, 2.08, 0.34], [5.11, 14.7, 1.23], [8.28, 11.95, 12.46], [3.88, 4.49, 9.35], [10.23, 0.45, 13.04], [13.7, 13.87, 2.03], [9.03, 1.97, 10.43], [4.29, 5.66, 6.11], [12.4, 6.57, 12.72], [4.74, 11.37, 8.14], [0.13, 10.3, 2.08], [3.35, 5.52, 1.26], [5.03, 7.38, 3.12], [11.17, 9.87, 12.24], [8.95, 7.02, 13.33], [6.85, 13.94, 9.21], [2.51, 2.2, 6.77], [14.54, 9.58, 13.25], [6.94, 13.03, 5.64], [5.13, 9.82, 11.68]], "Se": [[8.18, 12.66, 7.7], [7.44, 1.41, 8.75], [4.28, 2.41, 8.31], [0.25, 11.0, 5.49], [1.67, 11.28, 3.62], [4.12, 7.63, 11.87], [8.13, 7.41, 11.1], [4.89, 12.62, 2.3], [0.6, 14.07, 0.49], [1.63, 4.95, 9.9], [12.97, 11.31, 12.84], [7.4, 14.72, 0.81], [5.27, 5.02, 2.77], [10.57, 5.28, 13.45], [13.67, 7.7, 14.39], [3.59, 7.65, 4.99], [1.32, 10.45, 0.01], [14.67, 8.09, 3.0], [4.52, 13.66, 8.79], [1.89, 1.43, 11.43], [3.84, 0.16, 14.0], [6.89, 13.64, 11.56], [3.74, 7.89, 1.19], [10.68, 0.25, 10.7], [6.97, 6.15, 14.28], [2.73, 10.11, 8.23], [0.35, 1.8, 7.75], [2.43, 4.24, 5.53], [4.36, 6.55, 8.3], [11.73, 7.97, 10.91], [12.17, 1.43, 14.07], [3.49, 11.52, 11.95], [9.68, 10.98, 10.77], [4.35, 1.87, 2.34], [14.09, 4.98, 12.39]], "Te": [[6.56, 10.44, 13.78], [8.78, 12.53, 3.93], [10.04, 9.13, 14.47], [0.56, 2.03, 0.93], [7.48, 8.72, 6.08], [12.85, 5.35, 6.81], [12.72, 13.2, 5.88], [5.07, 11.21, 5.6], [10.17, 3.99, 9.15], [0.71, 8.77, 11.01], [14.45, 0.03, 4.42], [0.2, 14.37, 11.66], [14.38, 4.79, 4.36], [7.2, 8.86, 3.33], [10.73, 10.53, 7.16], [11.31, 8.94, 4.88], [9.95, 12.94, 14.23], [0.86, 4.97, 1.56], [11.36, 0.49, 7.26], [12.63, 11.5, 2.19], [8.86, 3.16, 1.96], [11.66, 0.69, 1.65], [7.81, 5.17, 8.04], [8.94, 2.23, 4.55], [6.54, 4.5, 5.5], [11.32, 6.85, 2.23], [12.22, 4.28, 2.74], [13.02, 11.44, 8.31], [5.83, 0.61, 5.36], [8.68, 5.89, 2.46], [0.86, 13.09, 9.32], [13.04, 3.09, 11.0], [14.64, 7.43, 7.22], [11.62, 2.49, 5.38], [3.82, 4.24, 13.87], [6.53, 10.06, 9.49], [9.63, 6.93, 6.56], [3.1, 0.07, 5.37], [8.22, 2.14, 12.91], [5.79, 4.05, 11.05]]}}, "density": {"method": "The volume that VASP's r²SCAN+rVV10 gave after the learned potential's quench.", "known_error": "It was about 4% under the measured density in 32 chalcogenide glasses and films.", "g_per_cm3": 4.96}, "thermal_conductivity": {"method": "Calculated by the harmonic theory of Allen and Feldman, in r²SCAN+rVV10 without spin, by our plane-wave PAW DFT code. That relaxed the cell's atoms again at its volume, to 0.003 eV/Å, and found its force constants by perturbation theory, at 300 eV and Γ. They were interpolated to 4×4×4 wavevectors. The long-ranged forces of the Born charges are left out in this cell, where the filled and empty levels at that k-point, which may be a defect's, lie within 0.5 eV, and the levels there are smeared by 0.05 eV. A mode's diffusivity sums its couplings to the others by the heat flux, and we gave that sum's delta function a Gaussian's standard deviation of 0.33 meV, which is four spacings of the lower half of the modes. The modes have Bose–Einstein statistics, and the structure is frozen at every temperature. Anharmonicity, the long free paths of sound waves, any electrons' heat and a film's interfaces are left out.", "known_error": "It usually reads low, and it failed its check on changes. For about 35 chalcogenide glasses and films at room temperature, it gave a median of about 0.75 of the measured value, and 0.6 to 1.15 for eight in ten. Most bulk selenides read about 0.7, as did Ge₂Sb₂Te₅, the best-measured film, while one laboratory's films and two Te-rich glasses mostly read high. It followed the changes among bulk Ge–Ga–Se glasses, but among like tellurides it did worse than assuming none. Other temperatures are unchecked, and many such glasses soften or crystallise below 600 K.", "at_300_k_w_per_m_k": 0.123, "along_x_y_and_z_at_300_k_w_per_m_k": [0.141, 0.118, 0.11], "by_temperature_w_per_m_k": {"100 K": 0.115, "150 K": 0.12, "200 K": 0.122, "250 K": 0.123, "300 K": 0.123, "400 K": 0.124, "500 K": 0.124, "600 K": 0.124}}, "run_times": ["r²SCAN+rVV10 relaxation, perturbation theory and Allen–Feldman sums in our DFT code (100 atoms): 1,074 s on 16 vCPUs (AMD EPYC)."]}